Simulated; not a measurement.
{"formula": "C16H15N2O3P", "space_group": "P-1", "property": "relaxed structure and formation energy", "method": {"name": "r²SCAN+rVV10", "program": "dft", "known_error": "On molecular and organic crystals with hydrogen in our tests, none with a Hubbard U, it put 14 formation energies 0.1 eV per atom below their measured enthalpies, and made volumes 5% too small, on average. Its competing phases and elements may have used any of our builds. Put on one zero, their energies agreed within 0.13 meV per atom in nine of ten, but about one magnetic run in fifty ended in another state."}, "notes": ["DFT took every step of the relaxation. No distortion of lower symmetry was looked for, except any that an order of spins or orbitals brings, so the crystal may be unstable against one.", "The hull is built from a list of measured and predicted phases of these elements, in the same method. Most of those were relaxed by a learned potential and then loosely by DFT, which in a few left the potential's cell as it was.", "The formation energy leaves out zero-point energy, which matters with so much hydrogen, and in our tests those of compounds rich in N–H bonds lay 0.06 to 0.19 eV per atom below their measured enthalpies.", "The cohesive energy is relative to free atoms, and not to free molecules.", "An organic compound can lie far above the hull and still keep, since its bonds change only over high barriers.", "The groups are judged by their atoms' distances, and leave out bonds to metals.", "A label such as C1 counts that element's sites, in the structure's order.", "The formation energy is relative to graphite, H₂ molecules, black P (measured enthalpies usually start from red P or else from white P, which lies higher), O₂ molecules and N₂ molecules.", "Our list of phases has no other structure of this formula, so none was compared.", "In a crystal of molecules, the gap in r²SCAN+rVV10 was typically 35 to 45% narrower than by G₀W₀ in our tests."], "structure": {"cell": {"a": 6.841, "b": 9.445, "c": 11.901, "alpha": 77.49, "beta": 73.59, "gamma": 74.05}, "sites": [["C", "2i", 0.0457, 0.1296, 0.2766], ["C", "2i", 0.0157, 0.7647, 0.4076], ["C", "2i", 0.0522, 0.5159, 0.3132], ["C", "2i", 0.1078, 0.3589, 0.7063], ["C", "2i", 0.1228, 0.2329, 0.6575], ["C", "2i", 0.1443, 0.1347, 0.065], ["C", "2i", 0.0657, 0.834, 0.9369], ["C", "2i", 0.1997, 0.118, 0.1718], ["C", "2i", 0.1871, 0.5196, 0.3788], ["C", "2i", 0.1659, 0.8398, 0.7243], ["C", "2i", 0.2035, 0.4553, 0.8587], ["C", "2i", 0.2537, 0.3572, 0.777], ["C", "2i", 0.2202, 0.8206, 0.8322], ["C", "2i", 0.3437, 0.4461, 0.9261], ["C", "2i", 0.4469, 0.2548, 0.7668], ["C", "2i", 0.4244, 0.7456, 0.1616], ["H", "2i", 0.012, 0.8596, 0.446], ["H", "2i", 0.0912, 0.1125, 0.3595], ["H", "2i", 0.0705, 0.4138, 0.28], ["H", "2i", 0.0566, 0.5377, 0.8719], ["H", "2i", 0.1107, 0.8182, 1.0198], ["H", "2i", 0.24, 0.1315, 0.6708], ["H", "2i", 0.2646, 0.1232, -0.0164], ["H", "2i", 0.2684, 0.6446, 0.4783], ["H", "2i", 0.3142, 0.4273, 0.3973], ["H", "2i", 0.3631, 0.0944, 0.1741], ["H", "2i", 0.3086, 0.5225, 0.9892], ["H", "2i", 0.274, 0.8247, 0.1686], ["H", "2i", 0.3819, 0.0752, 0.4302], ["H", "2i", 0.3836, 0.793, 0.8349], ["H", "2i", 0.5011, 0.1788, 0.702], ["P", "2i", 0.36, 0.8179, 0.5866], ["O", "2i", 0.2929, 0.9422, 0.4914], ["O", "2i", 0.3886, 0.6627, 0.5611], ["O", "2i", 0.432, 0.1696, 0.3871], ["N", "2i", 0.1656, 0.6423, 0.4245], ["N", "2i", 0.4726, 0.6529, 0.0826]], "relaxed_in": "r²SCAN+rVV10", "before_relaxation": {"source": "a measured one from the Crystallography Open Database", "space_group": "P-1", "cell": {"a": 6.903, "b": 9.709, "c": 12.201, "alpha": 77.14, "beta": 74.34, "gamma": 75.48}, "sites": [["C", "2i", 0.0146, 0.1384, 0.2878], ["C", "2i", 0.0419, 0.7611, 0.3924], ["C", "2i", 0.0523, 0.5192, 0.3125], ["C", "2i", 0.0918, 0.3575, 0.7147], ["C", "2i", 0.0933, 0.2346, 0.673], ["C", "2i", 0.0955, 0.1362, 0.0853], ["C", "2i", 0.1095, 0.8388, 0.9124], ["C", "2i", 0.1575, 0.1253, 0.1856], ["C", "2i", 0.1861, 0.5217, 0.3773], ["C", "2i", 0.1945, 0.8366, 0.7079], ["C", "2i", 0.2013, 0.4543, 0.8577], ["C", "2i", 0.2383, 0.3546, 0.7849], ["C", "2i", 0.2545, 0.8245, 0.8104], ["C", "2i", 0.3411, 0.4445, 0.9229], ["C", "2i", 0.4175, 0.2507, 0.7826], ["C", "2i", 0.4532, 0.7496, 0.1484], ["H", "2i", 0.0386, 0.8434, 0.4204], ["H", "2i", 0.0584, 0.1305, 0.3551], ["H", "2i", 0.0582, 0.4347, 0.2867], ["H", "2i", 0.0837, 0.5269, 0.8625], ["H", "2i", 0.1515, 0.8314, 0.9802], ["H", "2i", 0.1863, 0.1496, 0.6896], ["H", "2i", 0.1925, 0.1267, 0.0163], ["H", "2i", 0.2734, 0.6411, 0.4637], ["H", "2i", 0.2832, 0.4392, 0.394], ["H", "2i", 0.2967, 0.1091, 0.1842], ["H", "2i", 0.3135, 0.5129, 0.9706], ["H", "2i", 0.3335, 0.8202, 0.1516], ["H", "2i", 0.3912, 0.0868, 0.4393], ["H", "2i", 0.3934, 0.8066, 0.8101], ["H", "2i", 0.4506, 0.1816, 0.735], ["P", "2i", 0.378, 0.8157, 0.5732], ["O", "2i", 0.3038, 0.9352, 0.4806], ["O", "2i", 0.3935, 0.6673, 0.5491], ["O", "2i", 0.4145, 0.1716, 0.4084], ["N", "2i", 0.1777, 0.6414, 0.4164], ["N", "2i", 0.4889, 0.6551, 0.0777]]}}, "values": {"formation_energy_eV_per_atom": -0.251, "energy_above_hull_meV_per_atom": 192, "cohesive_energy_eV_per_atom": 5.12, "band_gap_eV": 2.85, "gap_is_direct": false, "least_direct_gap_eV": 2.89, "density_g_per_cm3": 1.49, "volume_Å3_per_atom": 9.47, "magnetic_order": "none", "covalent_groups_of_non_metals_per_formula_unit": {"C6H6O3P": 1, "C10H9N2": 1}, "dimensions_of_bonding": 0, "is_polar": false, "nearest_neighbours_Å": {"H–O": 1.02, "C–H": 1.08, "H–N": 1.08, "C–N": 1.33, "C–C": 1.38, "P–O": 1.51}, "neighbours": {"C1, C3, C5, C6, C7, C8, C11, C13 and C15": "1 H at 1.08 to 1.09 Å and 2 C at 1.38 to 1.40 Å (C–C–C 119 to 121°)", "C2, C9, C14 and C16": "1 H at 1.08 to 1.09 Å, 1 N at 1.33 to 1.34 Å and 1 C at 1.38 to 1.39 Å (N–C–C 120 to 124°)", "C4 and C12": "3 C at 1.40 to 1.47 Å", "C10": "2 C at 1.40 Å (119° apart) and 1 P at 1.80 Å", "H1, H2, H3, H4, H5, H6, H7, H9, H10, H11, H12, H14 and H15": "1 C at 1.08 to 1.09 Å", "H8": "1 N at 1.08 Å, facing 1 O at 1.51 Å (N–H···O 173°)", "H13": "1 O at 1.02 Å, facing 1 O at 1.50 Å (O–H···O 176°)", "P": "3 O (2 at 1.51 and 1 at 1.58 Å) and 1 C at 1.80 Å", "O1": "1 H at 1.50 Å (bonded to another atom) and 1 P at 1.51 Å", "O2": "1 P at 1.51 Å", "O3": "1 H at 1.02 Å and 1 P at 1.58 Å", "N1": "1 H at 1.08 Å and 2 C at 1.34 Å (C–N–C 122°)", "N2": "2 C at 1.33 and 1.34 Å (117° apart)"}, "lowest_mixture_of_other_formulas": [{"formula": "C", "share_of_atoms": 0.378}, {"formula": "(NH4)4P2O7", "space_group": "C2/c", "share_of_atoms": 0.336, "formation_energy_eV_per_atom": -1.087, "structure_is_from": "the Materials Project"}, {"formula": "CH4", "space_group": "I-43m", "share_of_atoms": 0.27, "formation_energy_eV_per_atom": -0.258, "structure_is_from": "the Materials Project"}, {"formula": "PN2H", "space_group": "P2_12_12_1", "share_of_atoms": 0.015, "formation_energy_eV_per_atom": -0.521, "structure_is_from": "the Materials Project"}], "energy_above_that_mixture_meV_per_atom": 192}, "measured": ["Measured at 294 K: a = 6.903 Å, b = 9.709 Å, c = 12.201 Å, α = 77.14°, β = 74.34° and γ = 75.48° (Ferguson et al., Acta Crystallographica B, 1998; COD 2105508). The relaxed volume is 6.7% smaller. In the measured cell, the relaxed fractional coordinates put the farthest atom 0.55 Å from its measured place."], "notes_on_the_results": {"notes": ["Its volume ends 7% smaller than in the measured structure from which it began. The calculation leaves out thermal and zero-point expansion.", "The strongest bonds, judged by their lengths, form separate C₁₀H₉N₂ and C₆H₆PO₃ groups, and the shortest contact between those is H–O at 1.50 Å. That joins two of one kind of part, and not parts of different kinds. Between atoms other than H it is O–O at 2.52 Å.", "Started from a learned potential's guess instead, DFT ends with 62 of the 74 atoms over 0.15 Å from the places that are given, by up to 0.57 Å for O, in a cell that is strained by up to 8%. That is 34 meV higher for all 74 atoms together.", "No moments survive from a start with parallel spins.", "The band gap is indirect, from a point near k = (0.43, 0.26, −0.16) to the zone-boundary point k = (0, 0.5, 0.5). The least direct gap lies at a point near k = (0.08, 0.16, 0.41). Here k is in the reciprocal axes of the conventional cell."]}, "run_times": {"relaxation_and_ground_state": ["The learned potential PET-MAD, first guess at the structure, which DFT may not use (74 atoms): 58 s on 4 vCPUs (AMD EPYC).", "r²SCAN+rVV10 single point, 2 runs (74 atoms, 18 k-points, spin-polarised): 11 to 36 s each on 16 vCPUs.", "r²SCAN+rVV10 relaxation, 6 runs (74 atoms): from 17 s (18 k-points, 2 steps) to 74 s (18 k-points, 17 steps) on 16 vCPUs, summing to 4.8 min.", "r²SCAN+rVV10 single point with band energies, 3 runs (74 atoms, 18 k-points): from 20 s (bands at 67 k-points) to 46 s (bands at 61 k-points) on 16 vCPUs, summing to 99 s.", "Together these used 2.0 vCPU-hours."]}}